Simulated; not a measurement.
{"material": "amorphous Si₆₄Mg₁₄Zn₁₄Al₈ oxide", "family": "silicate glasses and oxynitrides", "design": {"base": "Si", "second": "Al", "second_percent": 8, "third": "Zn", "third_percent": 14, "fourth": "Mg", "fourth_percent": 14, "nitrogen": 0}, "nominal_atomic_percent": {"Al": 2.99, "Mg": 5.22, "O": 62.69, "Si": 23.88, "Zn": 5.22}, "method": "The learned potential PET-MAD-S 1.6 cooled 6 melts of about 100 atoms (starting temperature 3800 to 4400 K) at 83 to 96 K/ps, with its pressure corrected to DFT's, to 45% of their starting temperature, and then to 300 K in a few ps. r²SCAN+rVV10 then relaxed each glass's atoms and volume at 0 K. Springs kept the hot anions from pairing. So fast a quench leaves more disorder than a real glass has, and the composition may really crystallise or unmix. VASP then calculated the cells in r²SCAN+rVV10 at one k-point, without spin. A cell counts as relaxed if no force is over 0.15 eV/Å. A learned potential proposes how the ions follow a strain or a field, and directions in which it slides are pinned. That can leave one cell's modulus a fifth too high. The moduli are Voigt's averages, an upper bound. Neighbours are counted within 1.32 times the cation's usual distance to its three nearest anions, and their means are over the cations. The mean bond length averages each kind of bond's median. The formation energy is from the elements' crystals and molecules, whose runs had their own cutoff and k-meshes, with no correction. The electrons' responses are plain r²SCAN's. The spectrum is of independent electrons on a finer mesh, with the empty bands raised by HSE06's shift. Tauc's line is fitted where α is 30,000 to 200,000 per cm, and no gap is given where it ends well below the cells' lowest transitions. The index is at 633 nm, from ε∞ in a finite field, with that spectrum's dispersion.", "check_against_measurements": {"summary": "Against measurements on dense films and bulk glasses of oxides and oxynitrides, this method's mean error, and its root-mean-square error in a change, were: density 1% low and 5% (45 cases); Young's modulus 18% low and 21% (29 cases); index 1% high and 3% (34 cases); dielectric constant κ 3% low and 37% (76 cases); Tauc gap 13% low and 23% (31 cases, and 1 with no value). Over amorphous materials of all sorts, they were 1% high and 2% for 50 bond lengths, and 1% high and 13% for 53 coordination numbers. No formation energy or thermal conductivity was compared.", "properties": {"density": {"bar": "met", "least_change_taken_as_resolved": "12%"}, "Young's modulus": {"bar": "missed, with an error in a change of 21% (23% among films), against a bar of 11% and 64% for predicting no change", "least_change_taken_as_resolved": "26%"}, "refractive index": {"bar": "missed, with an error in a change of 4.1% among films, against a bar of 3.5% and 19% for predicting no change", "least_change_taken_as_resolved": "7%"}, "dielectric constant κ": {"bar": "missed, with an error in a change of 37% (45% among films), against a bar of 15% and 90% for predicting no change", "least_change_taken_as_resolved": "45%"}, "Tauc gap": {"bar": "missed, with an error in a change of 23%, against a bar of 9% and 39% for predicting no change", "least_change_taken_as_resolved": "26%"}, "mean bond length": {"bar": "missed, with an error in a change of 2.7% among films, against a bar of 2% and 22% for predicting no change", "least_change_taken_as_resolved": "4%"}, "mean coordination number": {"bar": "missed, with an error in a change of 13% (15% among films), against a bar of 10% and 69% for predicting no change", "least_change_taken_as_resolved": "17%"}}}, "density_g_per_cm3": {"mean": 2.788, "standard_error": 0.039, "cells": 6}, "youngs_modulus_gpa": {"mean": 77.633, "standard_error": 1.848, "cells": 6}, "refractive_index": {"mean": 1.558, "standard_error": 0.009, "cells": 4}, "static_dielectric_constant": {"mean": 5.727, "standard_error": 0.136, "cells": 4}, "tauc_gap_ev": {"mean": 5.325, "standard_error": 0.125, "cells": 4}, "mean_coordination": {"mean": 4.071, "standard_error": 0.026, "cells": 6}, "mean_bond_length_angstrom": {"mean": 1.747, "standard_error": 0.004, "cells": 6}, "formation_energy_ev_per_atom": {"mean": -2.837, "standard_error": 0.01, "cells": 6}, "reuss_lower_bound_on_youngs_modulus_gpa": 70.048, "neighbours": {"Al": {"O": {"number": 4.167, "median_distance_angstrom": 1.754}}, "Mg": {"O": {"number": 4.613, "median_distance_angstrom": 2.045}}, "O": {"Al": {"number": 0.198, "median_distance_angstrom": 1.754}, "Mg": {"number": 0.378, "median_distance_angstrom": 2.045}, "Si": {"number": 1.524, "median_distance_angstrom": 1.623}, "Zn": {"number": 0.323, "median_distance_angstrom": 1.975}}, "Si": {"O": {"number": 4.0, "median_distance_angstrom": 1.623}}, "Zn": {"O": {"number": 3.812, "median_distance_angstrom": 1.975}}}, "spectrum": {"note": "Near and below the gap it includes the defect states that so fast a quench leaves.", "photon_energy_ev": [4.3, 4.8, 5.3, 5.8, 6.3, 6.8, 7.3, 7.8, 8.3], "epsilon_2": [0.0, 0.0, 0.005, 0.035, 0.088, 0.171, 0.325, 0.458, 0.553]}, "notes_on_the_results": {"remarks": ["HSE06's highest filled and lowest empty levels at Γ, which may be a defect's, lie 5.07, 5.33, 5.35, 5.47 eV apart in the cells. It puts the six levels on each side of the gap 1.27 eV further apart, on average, than r²SCAN does.", "Tauc's line is fitted to the cells' mean r²SCAN spectrum of independent electrons, raised by that much, where α is 30,000 to 200,000 cm⁻¹. α first reaches 10,000 cm⁻¹ at 6.05 eV and 100,000 cm⁻¹ at 7.75 eV.", "The cells' own indices are 1.576, 1.570, 1.548, 1.540, and those cells' mean density is 2.767 g/cm³."]}, "run_times": ["melt and quench on the learned potential PET-MAD-S 1.6 (with VASP's single points, to correct its pressure), 6 runs (99 to 102 atoms): 2,968 to 6,028 s each on 4 vCPUs (AMD EPYC, Intel Xeon).", "r²SCAN+rVV10 relaxation in VASP, 6 runs (99 to 102 atoms): 503 to 1,456 s each on 16 vCPUs (AMD EPYC, Intel Xeon).", "r²SCAN response to a field in VASP, 4 runs (99 to 102 atoms): 785 to 2,443 s each on 16 vCPUs (AMD EPYC, Intel Xeon).", "r²SCAN response to a field in VASP (again, by damped steps, as the Born charges had missed their sum rule), 2 runs (99 to 102 atoms): 1,070 to 2,670 s each on 16 vCPUs (AMD EPYC, Intel Xeon).", "r²SCAN+rVV10 force constants in VASP, 4 runs (99 to 102 atoms): 1,160 to 1,916 s each on 16 vCPUs (AMD EPYC, Intel Xeon).", "r²SCAN+rVV10 elastic constants in VASP, 6 runs (99 to 102 atoms): 1,415 to 2,642 s each on 16 vCPUs (AMD EPYC, Intel Xeon).", "HSE06 levels in VASP, 4 runs (99 to 102 atoms): 114 to 654 s each on 16 vCPUs (AMD EPYC, Intel Xeon).", "r²SCAN optical spectrum in VASP, 4 runs (99 to 102 atoms): 414 to 1,578 s each on 16 vCPUs (AMD EPYC, Intel Xeon)."]}